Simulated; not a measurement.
{"formula": "AgGaSe2", "space_group": "I-42d", "property": "relaxed structure and ground state", "method": {"name": "LDA", "program": "dft", "in_general": "The crystal is relaxed with density functional theory in a plane-wave PAW code, using LDA, the local density approximation, with spin. DFT starts from a learned potential's guess (PET-MAD or PET-OMat) where that lies near the starting structure, and from the starting structure too where the guess goes far. A few collinear magnetic orders are tried wherever a moment survives, and the relaxation keeps the starting symmetry unless such an order lowers it. All this is at 0 K, for perfectly ordered crystals, without zero-point energy, spin–orbit coupling, a Hubbard U or long-range dispersion forces.", "caveats": ["Its PAW files were made for PBE, and in tests two programs' LDA formation energies typically differed by 0.01 eV per atom, and by 0.02 in oxides."]}, "values": {"volume_Å3_per_atom": 23.46, "density_g_per_cm3": 5.94, "formation_energy_eV_per_atom": -0.394, "band_gap_eV": 0.19, "least_direct_gap_eV": 0.19, "magnetic_order": "none"}, "structure": {"cell": {"a": 5.836, "c": 11.023}, "sites": [["Ag", "4a", 0, 0, 0], ["Ga", "4b", 0, 0, 0.5], ["Se", "8d", 0.2735, 0.25, 0.125]], "relaxed_in": "LDA", "starting_structure": "a measured one from the Crystallography Open Database", "before_relaxation": {"space_group": "I-42d", "cell": {"a": 5.973, "c": 10.88}, "sites": [["Ag", "4a", 0, 0, 0], ["Ga", "4b", 0, 0, 0.5], ["Se", "8d", 0.27, 0.25, 0.125]]}}, "measured": ["Measured at an unlisted temperature: a = 5.973 Å and c = 10.880 Å (Hahn et al., Zeitschrift für anorganische und allgemeine Chemie, 1953; COD 1509351). The relaxed volume is 3.3% smaller. In the measured cell, the relaxed fractional coordinates put every atom within 0.03 Å of its measured place."], "notes_on_the_results": {"notes": ["Relaxed AgGaSe₂: space group I-42d, 8 atoms in the primitive cell, 23.46 Å³ per atom, 5.94 g/cm³", "Neighbours: Ag has 4 Se at 2.56 Å [AgSe₄ tetrahedron, angles 107 to 115°]. Ga has 4 Se at 2.40 Å [GaSe₄ tetrahedron]. Se has 2 Ga at 2.40 Å and 2 Ag at 2.56 Å.", "Formation energy: −0.394 eV per atom, from fcc Ag (space group Fm-3m), α-Ga (space group Cmce) and trigonal Se (space group P3_121).", "Magnetism: no moments survive from a start with parallel spins.", "Band gap (LDA): 0.19 eV, direct, at Γ."]}, "run_times": {"this_calculation": ["LDA single point, 5 runs (8 atoms): from 3 s (75 k-points, light settings) to 15 s (75 k-points, spin-polarised) on 4 vCPUs (Intel Xeon), summing to 43 s.", "LDA relaxation (8 atoms, 5×5×5 k-mesh, 5 steps): 29 s on 4 vCPUs (Intel Xeon).", "LDA single point with band energies, 3 runs (8 atoms, 147 k-points): from 9 s (bands at 3 k-points) to 53 s (bands at 70 k-points) on 4 vCPUs (Intel Xeon), summing to 81 s.", "Together these used 10 vCPU-minutes."]}}